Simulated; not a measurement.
{"formula": "Nb5Ru4Si4", "space_group": "I4/m", "property": "pair of antisites", "of": {"defect": "Nb and Ru on each other's sites", "charge": 0}, "method": {"name": "r²SCAN supercell, relaxed in a fixed cell", "program": "dft", "known_error": "It wasn't checked against measurement; in our tests larger cells changed it by up to 0.52 eV, and may change it by more where the two atoms aren't neighbours or leave their sites."}, "notes": ["Two nearby atoms of unlike elements, from among Nb, Ru and Si, were exchanged in a supercell of 65 atoms that repeats every 10.3 Å, and all atoms were relaxed in the fixed cell.", "An element's sites are numbered in the order in which the structure lists them."], "values": {"energy_to_exchange_two_nearby_atoms_eV": 0.74}, "structure": {"cell": {"a": 10.299, "c": 3.699}, "sites": [["Nb", "2a", 0, 0, 0], ["Nb", "8h", 0.2996, 0.375, 0], ["Ru", "8h", 0.1028, 0.5785, 0], ["Si", "8h", 0.0613, 0.2488, 0]], "relaxed_in": "r²SCAN", "starting_structure": "a calculated one from the Alexandria database"}, "ground_state": {"method": "r²SCAN", "program": "dft", "energy_above_hull_meV_per_atom": 56, "magnetic_order": "none"}, "notes_on_the_results": {"notes": ["The cheapest pair is Nb1–Ru (4.56 Å), whose exchange takes 0.74 eV.", "The mean distance to the atoms that were nearest to each site goes from 2.64 to 2.50 Å with Ru on Nb1's site (4 Si) and from 2.56 to 2.61 Å with Nb on Ru's site (5 Ru and 3 Si).", "A learned potential (PET-OMat) gave DFT its first guesses, and found no other low minimum by pushing the atoms around this pair, leaving aside any in which it goes back. Also relaxed: Nb1–Ru (4.47 Å), 0.13 eV higher; Nb2–Ru (2.92 Å), 0.89 eV higher. Part of that comparison is only on the relaxation's coarser k-points. Further pairs were relaxed only with that potential, which puts Nb2–Ru (2.94 Å), Nb2–Ru (3.07 Å), Ru–Si (2.41 Å) and 5 more higher, though it can misrank them."]}, "run_times": {"this_property": ["The learned potential PET-OMat, relaxations of a supercell with an antisite pair (65 atoms, 11 defect positions): 38 s on 16 vCPUs (AMD EPYC).", "r²SCAN relaxation in a fixed cell, 4 runs (65 atoms, 16 k-points, 5 steps): 71 s to 1.7 min each on 16 vCPUs (Intel Xeon), summing to 5.8 min.", "r²SCAN single point, 9 runs: from 64 s (13 atoms, 720 k-points) to 4.0 min (65 atoms, 144 k-points) on 16 vCPUs (Intel Xeon), summing to 20 min.", "r²SCAN single point (13 atoms, 80 k-points): 9 s on 4 vCPUs (Intel Xeon).", "Together these used 6.9 vCPU-hours.", "Its runs, timed or not, include those on the perfect crystal."]}}